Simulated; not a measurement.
{"formula": "Ag5SbS4", "space_group": "Cmc2_1", "property": "the gap and the moments in a hybrid functional", "method": {"name": "a hybrid functional, starting from the crystal as relaxed in r²SCAN", "program": "dft", "settings": {"hybrid": "r2SCANh"}, "run_in": "r²SCANh", "as_run": ["The DFT code calculated the crystal as relaxed in r²SCAN, with no atom moved, in r²SCANh, which has 10% exact exchange at every range, with the rest of exchange and correlation from r²SCAN."], "in_general": "Bands and any moments are made self-consistent in the hybrid from the ground state's magnetic order, with atoms held and without spin–orbit coupling. The less a crystal screens, the more exact exchange it needs. In our tests against 125 nonmagnetic solids' measured gaps, HSE06 was mostly nearer where PBE0 gave under 5 eV, which averaged 0.5 too wide. PBE0 was nearer above. Beyond 6.5 eV both fell short. The DFT code gives the levels and the moments, and our own scripts find the band edges among them."}, "notes": ["The DFT code calculated the crystal as relaxed in r²SCAN, with no atom moved, in r²SCANh, which has 10% exact exchange at every range, with the rest of exchange and correlation from r²SCAN."], "structure": {"cell": {"a": 7.79, "b": 12.387, "c": 8.811}, "sites": [["Ag", "4a", 0, 0.1426, 0], ["Ag", "8b", 0.1927, 0.0592, 0.3485], ["Ag", "8b", 0.1845, 0.3776, 0.161], ["Sb", "4a", 0, 0.3267, 0.5645], ["S", "4a", 0, 0.0254, 0.6522], ["S", "4a", 0, 0.4843, 0.9713], ["S", "8b", 0.2318, 0.2659, 0.3974]], "relaxed_in": "r²SCAN", "starting_structure": "a measured one from the Crystallography Open Database"}, "values": {"band_gap_by_r²SCANh_in_eV": 1.59}, "notes_on_the_results": {"notes": ["Band gap (r²SCANh): 1.59 eV, direct, at Γ. r²SCAN's own gap is 1.01 eV, and direct."]}, "run_times": {"this_calculation": ["r²SCANh single point with band energies (20 atoms, 45 k-points, bands at 5 k-points): 1.9 min on 16 vCPUs (AMD EPYC)."]}}